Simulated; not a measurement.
{"formula": "InAl3N4", "space_group": "Cm", "property": "point defect", "of": {"defect": "Mg on In's site"}, "method": {"name": "r²SCAN supercell at one k-point, searched from several starting structures in PBEsol, relaxed in VASP, given its energies by single points in our DFT code, corrected for its size, and set against HSE06's band edges", "program": "VASP 6.6.1 for the supercells' structures, with our DFT code for their energies, our DFT code for the band edges and the permittivity, and pydefect 0.10.1 for the correction", "known_error": "Twenty-four acceptors' levels were 0.26 eV from measured ones on average, and mostly too deep, and localised holes were up to 0.8 eV too deep; formation energies were 0.5 eV off for Schottky and Frenkel pairs, nearly all in halides, and a like calculation of neutral oxygen vacancies was 0.8 eV off. All those tests but the oxygen vacancies' had VASP's energies for the supercells, and not our DFT code's. The cells weren't relaxed again in our DFT code, which would usually change the energies only slightly."}, "notes": ["Charges from +1 to −1 were calculated, in a supercell of 72 atoms whose images lie 9.6 Å apart. There, at one mean-value k-point, away from Γ, VASP relaxed eight defect structures with PBEsol, and then, with r²SCAN, the best at each charge that the defect held. A relaxation stops, often at its first step in the second functional, once it is predicted to gain under 4 meV more in the first or 8 meV in the second, and that gain is counted. One that runs out of steps may have up to 50 meV left. The size correction (after Kumagai and Oba) uses a static permittivity of 8.7 to 9.7 by axis.", "The remaining notes are on the crystal's structure and ground state.", "The gap in r²SCAN is typically 20 to 30% too narrow, by our tests."], "caution": "Some of these results are doubtful; see the notes after them.", "structure": {"cell": {"a": 11.774, "b": 3.202, "c": 5.575, "beta": 117.84}, "sites": [["In", "2a", 0, 0, 0], ["Al", "2a", 0.2443, 0, 0.5813], ["Al", "2a", 0.4968, 0, 0.5036], ["Al", "2a", 0.7546, 0, 0.0932], ["N", "2a", 0.2037, 0, 0.2049], ["N", "2a", 0.4232, 0, 0.734], ["N", "2a", 0.6861, 0, 0.6944], ["N", "2a", 0.9375, 0, 0.2983]], "relaxed_in": "r²SCAN", "starting_structure": "an ordered model of a disordered alloy, made by putting other elements into a structure from the Materials Project or the Crystallography Open Database and relaxing it with the learned potential PET-OMat"}, "values": {"host_band_gap_eV": 3.5, "stable_charges": null, "transition_levels": [{"charges": "0/-1", "above_valence_band_eV": null, "below_conduction_band_eV": null}], "formation_energy_with_fermi_level_at_valence_band_top_eV": {"0": 1.32, "-1": 1.99}, "formation_energy_with_fermi_level_in_mid_gap_eV": 0.23, "growth_for_these_energies": {"chemical_potentials_from_elements_at_0_K_eV": {"Mg": -1.4, "In": 0.0}, "in_equilibrium_with": ["the phases into which the crystal would decompose, in its place", "elemental In", "solid AlN from the Materials Project", "solid Mg₃N₂ from the Materials Project"]}, "unpaired_electrons": {"0": 1, "-1": 0}}, "ground_state": {"method": "r²SCAN", "program": "our DFT code", "energy_above_hull_meV_per_atom": 85, "magnetic_order": "none"}, "notes_on_the_results": {"notes": ["Aligned by the mean electrostatic potential, HSE06's valence-band top lies 0.62 eV below r²SCAN's, and its conduction-band bottom 0.11 eV above r²SCAN's, whose gap is 2.77 eV with the supercell's settings. Unless it is said below, a deep level stays put while those edges move, so its depth changes by that edge's shift.", "The formation energies and levels are from single points in our DFT code with r²SCAN, at the same k-point, on the structures that VASP relaxed: the perfect cell's and the defect's at charges of +1, 0 and −1, and also as the trapped hole distorts it. The elements' energies are our DFT code's too, as the chemical potentials are. The structures, the spins, the orbitals that decide which states count and the relaxation that follows a capture are VASP's. So are r²SCAN's own gap and band edges above.", "At the level (0/−1) the hole is localised on and around one N (one with 2 Al, 1 In and 1 Mg neighbours), though it is at the point of spreading. Its energy is taken from the orbital that it empties, in the distorted cell with that orbital filled, since r²SCAN would spread it out, and moves with the valence-band top from r²SCAN to HSE06. It isn't known whether the defect can turn positive, since no starting structure put a second hole into the first one's distortion.", "At a charge of −1, it has 4 N at 2.00 to 2.06 Å, where In had 4 N at 2.08 to 2.12 Å. At a charge of 0 the defect has the localised hole. 36% of its orbital is on one N, with 42% in all on two more N nearby. The first N's 2 bonds to Al, of 1.85 Å, lengthen by 0.06 Å, its bond to Mg, of 2.00 Å, lengthens by 0.09 Å, and its bond to In, of 2.06 Å, lengthens by 0.09 Å.", "By these energies the crystal can't form from N₂ at 1000 K and 1 bar (−1.03 eV for N), so, of the growths that its competing phases allow, the one that needs the least of that gas is taken, whether or not it is the best. These energies put the crystal 85 meV per atom above its competing phases of other formulas, so it is taken as level with them, which narrows the chemical potentials' range or fixes them.", "At a charge of 0 the defect can capture an electron from the conduction-band bottom, which frees 2.84 eV. Its luminescence isn't settled, since no structure was found in which the atoms are at rest and the carrier is still tightly trapped in the same way.", "With the Fermi level less than 1.52 eV below the conduction-band bottom its energy is below zero, so it would form until it had pushed the Fermi level back. No growth is in equilibrium with so unstable a crystal. Its own atoms' chemical potentials are on average 0.08 eV higher than those that are used, and one element's may be several times that, which would shift the formation energies, but not the levels.", "Only the nearest neighbours are listed, so longer bonds may be left out. HSE06 often makes so wide a gap too narrow, by a few tenths of an eV or, in the widest, by over 2 eV, so levels may lie further from one edge or both than is given, and one just inside the true gap may be missed. The edges' error also passes into the formation energies of charged states, and of those with a shallow or localised carrier.", "With two or more holes, this defect may have a lower structure than the search found, since the atoms around it can then bond or move in more ways than were tried. So the values that this is likeliest to change aren't given, and the others are for the structures that were found."]}, "run_times": {"this_property": ["Our DFT code, r²SCAN single point, 6 runs: from 5 s (8 atoms, 96 k-points) to 44 s (72 atoms, 1 k-point, spin-polarised) on 4 vCPUs, summing to 2.4 min.", "Our DFT code, HSE06 single point with band energies (8 atoms, 108 k-points, bands at 1 k-point): 18 s on 16 vCPUs (AMD EPYC).", "Our DFT code, r²SCAN single point with band energies, 2 runs (8 atoms, 225 k-points): 6 s (bands at 4 k-points) and 14 s (bands at 19 k-points) on 4 vCPUs.", "Our DFT code, r²SCAN DFPT Γ-point phonons, permittivity and Born charges with their ground state (8 atoms, 160 k-points, further k-points of its own for the field's response): 17 s on 16 vCPUs (AMD EPYC).", "pydefect, finite-size charge corrections, 15 runs: 2 to 5 s each on 4 vCPUs, summing to 35 s.", "Its runs, timed or not, include those on the perfect crystal, and any on an element, but not those behind its hull of competing phases."]}}